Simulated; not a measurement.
{"formula": "Ba2InGa3", "space_group": "Cm", "property": "electric field gradients and quadrupole couplings", "method": {"name": "r²SCAN", "program": "dft", "known_error": "In our tests on 74 crystals, 83 quadrupole couplings of various elements lay typically 10% from the measured ones, and within 25% four times in five, though small ones can be far off."}, "notes": ["The gradients are for atoms at rest. Vzz is the tensor's principal value of largest size. A coupling is the size of eQVzz/h, for the isotope's tabulated quadrupole moment Q (Stone, IAEA, INDC(NDS)-0833, 2021). A site's number counts its element's sites in the structure's order.", "Spin–orbit coupling is left out, which can move the gradients at and beside In. In our tests it moved some heavy elements' by next to nothing, and Bi's in Bi₂Se₃ by over half."], "caution": "Some of these results are doubtful; see the notes after them.", "structure": {"cell": {"a": 11.463, "b": 5.007, "c": 7.977, "beta": 133.69}, "sites": [["Ba", "2a", 0, 0, 0], ["Ba", "2a", 0.4989, 0, 0.6106], ["In", "2a", 0.1768, 0, 0.5743], ["Ga", "2a", 0.3334, 0, 0.0574], ["Ga", "2a", 0.6748, 0, 0.382], ["Ga", "2a", 0.8197, 0, 0.2188]], "relaxed_in": "r²SCAN", "starting_structure": "a calculated one from the Alexandria database"}, "values": {"sites": {"Ba1": {"Vzz_1e21_V_per_m2": 7.93, "asymmetry": 0.32, "isotope": "137Ba", "quadrupole_coupling_size_MHz": 45.3, "highest_NQR_line_MHz": 23.0}, "Ba2": {"Vzz_1e21_V_per_m2": 6.83, "asymmetry": 0.38, "isotope": "137Ba", "quadrupole_coupling_size_MHz": 39.0, "highest_NQR_line_MHz": 20.0}, "In": {"Vzz_1e21_V_per_m2": -2.19, "asymmetry": 0.7, "isotope": "115In", "quadrupole_coupling_size_MHz": 41.0, "highest_NQR_line_MHz": 6.55}, "Ga1": {"Vzz_1e21_V_per_m2": -1.73, "asymmetry": 0.82, "Vzz_axis": "along a", "isotope": "69Ga", "quadrupole_coupling_size_MHz": 7.15, "highest_NQR_line_MHz": 3.95}, "Ga2": {"Vzz_1e21_V_per_m2": 1.04, "asymmetry": 0.51, "Vzz_axis": "along b", "isotope": "69Ga", "quadrupole_coupling_size_MHz": 4.32, "highest_NQR_line_MHz": 2.25}, "Ga3": {"Vzz_1e21_V_per_m2": 1.64, "asymmetry": 0.27, "Vzz_axis": "along b", "isotope": "69Ga", "quadrupole_coupling_size_MHz": 6.8, "highest_NQR_line_MHz": 3.44}}}, "ground_state": {"method": "r²SCAN", "program": "dft", "energy_above_hull_meV_per_atom": 43, "magnetic_order": "none"}, "notes_on_the_results": {"notes": ["By Löwdin's projections, Ga1's p orbital along the axis of Vzz holds 0.72 electrons, and the two across it 0.67 each on average; Ga2's p orbital along the axis of Vzz holds 0.70 electrons, and the two across it 0.72 each on average; Ga3's p orbital along the axis of Vzz holds 0.68 electrons, and the two across it 0.71 each on average. These counts move charge from anions to cations, so they compare only between sites with like neighbours, and to about 0.03 electron. In our tests an imbalance of under 0.2 electron followed the gradient poorly.", "At Ba1, Ba2 and In, a coarser mesh of k-points may change the gradient by up to a quarter, or by 0.04 × 10²¹ V/m² where it is small.", "Where the asymmetry is near 1, Vzz's sign and axis say little."]}, "run_times": {"this_property": ["r²SCAN single point with electric field gradients, 2 runs (6 atoms): 22 s (1,215 k-points) and 38 s (2,592 k-points) on 16 vCPUs (AMD EPYC).", "r²SCAN single point (6 atoms, 560 k-points): 65 s on 4 vCPUs (AMD EPYC).", "Together these used 20 vCPU-minutes."]}}